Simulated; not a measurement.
{"molecule": "Nb(O)H", "what": "How hydridooxoniobium ionises, takes up an electron and breaks into ions, in the gas", "formula": "HNbO", "about": "Each species is calculated as one molecule in vacuum, in its lowest form found. Molecules are chosen to fill series, and some have never been made.", "series": ["The ions of M(O)H, in the gas", "The ions of Nb(O)X, in the gas", "The ions of Nb(O)Hₙ, in the gas", "Ions by the loss of O from M(O)H, in the gas", "Ions by the loss of O from Nb(O)X, in the gas", "Ions by the loss of O from Nb(O)Hₙ, in the gas", "Ions by the loss of H from M(O)H, in the gas", "Ions by the loss of X from Nb(O)X, in the gas", "Ions by the loss of H from Nb(O)Hₙ, in the gas"], "method": {"program": "PySCF 2.15.1, with density fitting. Our own code converges most of its orbitals, by direct minimisation, moves the atoms, and does some of its sums in a faster order.", "structures": "Relaxed in ωB97X-D3(BJ) and def2-TZVP (def2-SVP on C and H past 12 atoms), with core potentials beyond Kr, and with diffuse s and p functions for an anion. Differences of its forces gave the harmonic vibrations. Hirshfeld's charges and spins rest on spherical, spin-restricted Hartree–Fock atoms in their ground configurations, with fractional fillings.", "search": "A neutral's shapes, conformers and spins were searched with the learned potential OrbMol-v2, and then with DFT. Each ion was relaxed in its likely spins, first in def2-SVP, from the neutral's structure, from forms that the potential proposed and, with up to 8 atoms, from stretched and bent ones. It's the lowest form that any start reached, even if its bonds changed. Other isomers weren't searched for, and may lie lower.", "energies": "Differences of single points on those structures, with all electrons and scalar relativity (X2C), in x2c-TZVPPall with diffuse s, p and d functions (on H, x2c-TZVPall with a diffuse s). Each electronic state is the lowest found in ωB97X-D3(BJ), and the other methods start from it. Open shells are unrestricted, and so is a singlet where that was found to lower it. The main method is ωB97M-V, whose VV10 term is added after convergence, and B2GP-PLYP is a double hybrid. Each species has the spin that is lowest in ωB97M-V, unless all three other functionals put another lower. PBE0, and r²SCAN more so, tend to spread a hole or an extra electron too widely, which makes such ions too stable. An anion counts only if it holds its electron, in ωB97M-V and at its own structure, since the energy of one that doesn't depends on the basis.", "CCSD(T)": "On BHandHLYP's determinant of the same state, in x2c-QZVPPall with diffuse s to f functions (on H, x2c-TZVPPall with diffuse s and p). The empty orbitals are cut to the natural ones with fillings over about 10⁻⁴, and MP2 adds the rest. The valence is correlated, with the outer core of groups 1 to 12 and the filled d shell of groups 13 and 14. It isn't extrapolated to a complete basis.", "shared_terms": "Every method's value includes the same spin–orbit shift, from two-component X2C with Boettger's screening, in a split-valence basis, with 30% exact and 70% non-collinear Slater exchange, whose spin part is scaled where a transition metal's spin would otherwise change. In tests that scaling itself lowered a state by up to 0.14 eV (2% of an ionisation energy), and which states had it isn't recorded. The shift can also miss much of a degenerate level's lowering, which matters most in small radicals of heavy metals. Adiabatic values and thresholds are for 0 K, with the same unscaled zero-point energies. Vertical ones have none. An affinity is positive where the anion lies below the neutral."}, "checks_against_measurements": ["On 24 measured vertical ionisation energies of transition metals' compounds (d⁰ and d¹⁰ halides and oxides, metallocenes and two carbonyls), ωB97M-V is off by a mean of 0.22 eV (2.3%), which passes the limit of 5% that was set beforehand, as do its trends. It had no case like this one, so this counts as unchecked.", "On 23 measured adiabatic ionisation energies of transition metals' compounds (small oxides, carbonyls, Cp compounds and three monofluorides), ωB97M-V is off by a mean of 0.22 eV (2.9%), which passes the limit of 5% that was set beforehand, as do its trends. It had no case like this one, so this counts as unchecked.", "On 36 measured adiabatic electron affinities of transition metals' compounds (mostly oxides and carbonyls, with only two halides), ωB97M-V is off by a mean of 0.20 eV (9.8%), which passes the limit of 12% that was set beforehand, as do its trends. It had no case like this one, so this counts as unchecked.", "On 14 measured vertical detachment energies (two thirds of them of metal halides' closed-shell anions), ωB97M-V is off by a mean of 0.13 eV (2.7%), but that is too few to judge. It gave no value for 1 more. Its mean signed error is -2.0%, and its largest is 0.22 eV. Its differences between related molecules are 17% off, and 5 of the 5 that are clearly not zero have the right sign. The other methods' mean errors are PBE0-D3(BJ) 11.1% on 14, r²SCAN-D4 15.0% on 14, B2GP-PLYP-D3(BJ) 5.4% on 14, CCSD(T) 1.2% on 14.", "On 16 measured thresholds of dissociative ionisation (of halomethanes, three hydrides and three carbonyls), ωB97M-V is off by a mean of 0.25 eV (2.1%), which passes the limit of 3% that was set beforehand, as do its trends. It had no case like this one, so this counts as unchecked.", "Vertical affinities and the other thresholds have no check of their own."], "check_of_the_search": "120 of these molecules, of up to 25 atoms, were drawn at random and calculated again from other starts, with twice the search. Of 63 main-group ones, 59 kept their ionisation energies and adiabatic affinity within 0.05 eV (about 0.5% of an ionisation energy), and in 1 a value changed by over 0.2 eV or only one search found the ion. Of 57 with a transition metal, 54 kept their ionisation energies and adiabatic affinity within 0.05 eV (about 0.5% of an ionisation energy), and in none a value changed by over 0.2 eV or only one search found the ion.", "check_in_a_second_code": "Psi4 1.11 repeated ωB97M-V's single points for 56 small molecules drawn at random, from its own first guess and with no search for the electronic state. Of 99 adiabatic ionisation energies and affinities, 88 agree within 0.02 eV (about 0.2% of an ionisation energy, or 1% of an affinity), and 9 differ by over 0.1 eV. In 8 of those Psi4's total energies are the higher, as they would be if it stopped in a higher state. The median difference is 0.3 meV. ", "doubts": ["Some of these results are doubtful; see the notes after them."], "ionisation": {"vertical_ionisation_energy": {"eV": {"ωB97M-V": 7.62, "PBE0-D3(BJ)": 7.75, "r²SCAN-D4": 7.74, "B2GP-PLYP-D3(BJ)": 7.55, "CCSD(T)": 7.59}, "agreement": "They agree on its sign, and span 0.20 eV (3% of ωB97M-V's).", "of_which_eV": {"spin–orbit": 0.0}}, "adiabatic_ionisation_energy": {"eV": {"ωB97M-V": 7.54, "PBE0-D3(BJ)": 7.66, "r²SCAN-D4": 7.69, "B2GP-PLYP-D3(BJ)": 7.52, "CCSD(T)": 7.56}, "agreement": "They agree on its sign, and span 0.17 eV (2% of ωB97M-V's).", "of_which_eV": {"zero-point": 0.02, "spin–orbit": 0.0}}, "the_ion's_relaxation_from_the_neutral's_structure_in_ωB97M-V_eV": -0.11, "the_orbital_that_is_emptied_in_ωB97M-V": {"percent_on": {"Nb 4d": 52, "Nb 5s": 38, "beyond the free atoms' filled and partly filled shells": 6}, "rms_radius_Å": 1.6, "without_that_electron_it_is_a": "doublet"}}, "attachment": {"vertical_electron_affinity": {"eV": {"ωB97M-V": 0.96, "PBE0-D3(BJ)": 0.91, "r²SCAN-D4": 0.88, "B2GP-PLYP-D3(BJ)": 0.86, "CCSD(T)": 1.07}, "agreement": "They agree on its sign, and span 0.21 eV (22% of ωB97M-V's).", "of_which_eV": {"spin–orbit": 0.01}}, "adiabatic_electron_affinity": {"eV": {"ωB97M-V": 1.08, "PBE0-D3(BJ)": 1.09, "r²SCAN-D4": 1.09, "B2GP-PLYP-D3(BJ)": 0.97, "CCSD(T)": 1.1}, "agreement": "They agree on its sign, and span 0.13 eV (12% of ωB97M-V's).", "of_which_eV": {"zero-point": 0.03, "spin–orbit": 0.0}}, "anion's_vertical_detachment_energy": {"eV": {"ωB97M-V": 1.2, "PBE0-D3(BJ)": 1.26, "r²SCAN-D4": 1.24, "B2GP-PLYP-D3(BJ)": 1.1, "CCSD(T)": 1.22}, "agreement": "They agree on its sign, and span 0.16 eV (13% of ωB97M-V's).", "of_which_eV": {"spin–orbit": 0.0}}, "the_ion's_relaxation_from_the_neutral's_structure_in_ωB97M-V_eV": -0.09, "the_extra_electron's_orbital_in_the_relaxed_anion_in_ωB97M-V": {"percent_on": {"Nb 4d": 38, "Nb 5s": 27, "H 1s": 7, "O 2p": 5, "beyond the free atoms' filled and partly filled shells": 23}, "rms_radius_Å": 2.0, "without_that_electron_it_is_a": "triplet"}}, "breaking": {"a_threshold_is": "The least energy that an electron has to bring, for two parts at rest in their lowest forms. An ion can appear later than that, since no barrier or rate of breaking is calculated, and attachment happens only at the molecule's resonances, which aren't calculated either. A negative threshold means that the step gives out energy. To break a bond into neutrals or an ion pair, an electron usually has to excite the molecule first, which can take several eV more than the energy given. Only the breaks that are listed were calculated, and another, such as one within a ligand or the loss of H2 or HX, may need less.", "breaks": [{"parts": [{"species": "NbH", "name": "niobium monohydride", "spins": {"NbH": "quintet", "NbH⁺": "quartet", "NbH⁻": "quartet"}, "in_ωB97M-V_eV": {"adiabatic ionisation energy": 6.92, "adiabatic electron affinity": 0.72}}, {"species": "O", "name": "oxygen atom", "spins": {"O": "triplet", "O⁺": "quartet", "O⁻": "doublet"}, "in_ωB97M-V_eV": {"adiabatic ionisation energy": 13.79, "adiabatic electron affinity": 1.47}}], "thresholds": [{"bond dissociation energy at 0 K": "Nb(O)H → NbH + O", "eV": {"ωB97M-V": 7.49, "PBE0-D3(BJ)": 7.36, "r²SCAN-D4": 7.6, "B2GP-PLYP-D3(BJ)": 7.8, "CCSD(T)": 7.76}, "agreement": "They agree on its sign, and span 0.44 eV (6% of ωB97M-V's).", "of_which_eV": {"zero-point": -0.1, "spin–orbit": -0.02}}, {"dissociative ionisation": "e⁻ + Nb(O)H → NbH⁺ + O + 2 e⁻", "eV": {"ωB97M-V": 14.41, "PBE0-D3(BJ)": 14.5, "r²SCAN-D4": 14.86, "B2GP-PLYP-D3(BJ)": 14.78, "CCSD(T)": 14.81}, "agreement": "They agree on its sign, and span 0.45 eV (3% of ωB97M-V's).", "of_which_eV": {"zero-point": -0.09, "spin–orbit": -0.02}, "dissociation_energy_of_Nb(O)H⁺_into_these_in_ωB97M-V_eV": 6.87}, {"dissociative ionisation": "e⁻ + Nb(O)H → NbH + O⁺ + 2 e⁻", "eV": {"ωB97M-V": 21.28, "PBE0-D3(BJ)": 21.19, "r²SCAN-D4": 21.29, "B2GP-PLYP-D3(BJ)": 21.45, "CCSD(T)": 21.26}, "agreement": "They agree on its sign, and span 0.26 eV (1% of ωB97M-V's).", "of_which_eV": {"zero-point": -0.1, "spin–orbit": -0.02}, "dissociation_energy_of_Nb(O)H⁺_into_these_in_ωB97M-V_eV": 13.74}, {"dissociative attachment": "e⁻ + Nb(O)H → NbH⁻ + O", "eV": {"ωB97M-V": 6.77, "PBE0-D3(BJ)": 6.83, "r²SCAN-D4": 7.07, "B2GP-PLYP-D3(BJ)": 7.18, "CCSD(T)": 6.92}, "agreement": "They agree on its sign, and span 0.41 eV (6% of ωB97M-V's).", "of_which_eV": {"zero-point": -0.12, "spin–orbit": -0.06}, "dissociation_energy_of_Nb(O)H⁻_into_these_in_ωB97M-V_eV": 7.85}, {"dissociative attachment": "e⁻ + Nb(O)H → NbH + O⁻", "eV": {"ωB97M-V": 6.02, "PBE0-D3(BJ)": 5.99, "r²SCAN-D4": 6.11, "B2GP-PLYP-D3(BJ)": 6.42, "CCSD(T)": 6.37}, "agreement": "They agree on its sign, and span 0.43 eV (7% of ωB97M-V's).", "of_which_eV": {"zero-point": -0.1, "spin–orbit": -0.02}, "dissociation_energy_of_Nb(O)H⁻_into_these_in_ωB97M-V_eV": 7.09}, {"ion pair": "e⁻ + Nb(O)H → NbH⁺ + O⁻ + e⁻", "eV": {"ωB97M-V": 12.94, "PBE0-D3(BJ)": 13.13, "r²SCAN-D4": 13.37, "B2GP-PLYP-D3(BJ)": 13.4, "CCSD(T)": 13.41}, "agreement": "They agree on its sign, and span 0.47 eV (4% of ωB97M-V's).", "of_which_eV": {"zero-point": -0.09, "spin–orbit": -0.02}}]}, {"parts": [{"species": "NbO", "name": "niobium monoxide", "spins": {"NbO": "quartet", "NbO⁺": "triplet", "NbO⁻": "triplet"}, "in_ωB97M-V_eV": {"adiabatic ionisation energy": 6.98, "adiabatic electron affinity": 1.16}}, {"species": "H", "name": "hydrogen atom", "spins": {"H": "doublet", "H⁺": "singlet", "H⁻": "singlet"}, "in_ωB97M-V_eV": {"adiabatic ionisation energy": 13.45, "adiabatic electron affinity": 0.76}}], "thresholds": [{"bond dissociation energy at 0 K": "Nb(O)H → NbO + H", "eV": {"ωB97M-V": 2.78, "PBE0-D3(BJ)": 2.58, "r²SCAN-D4": 2.67, "B2GP-PLYP-D3(BJ)": 2.66, "CCSD(T)": 2.7}, "agreement": "They agree on its sign, and span 0.20 eV (7% of ωB97M-V's).", "of_which_eV": {"zero-point": -0.14, "spin–orbit": 0.0}}, {"dissociative ionisation": "e⁻ + Nb(O)H → NbO⁺ + H + 2 e⁻", "eV": {"ωB97M-V": 9.76, "PBE0-D3(BJ)": 9.84, "r²SCAN-D4": 10.14, "B2GP-PLYP-D3(BJ)": 9.77, "CCSD(T)": 9.89}, "agreement": "They agree on its sign, and span 0.38 eV (4% of ωB97M-V's).", "of_which_eV": {"zero-point": -0.14, "spin–orbit": 0.0}, "dissociation_energy_of_Nb(O)H⁺_into_these_in_ωB97M-V_eV": 2.22}, {"dissociative ionisation": "e⁻ + Nb(O)H → NbO + H⁺ + 2 e⁻", "eV": {"ωB97M-V": 16.23, "PBE0-D3(BJ)": 16.22, "r²SCAN-D4": 16.28, "B2GP-PLYP-D3(BJ)": 16.23, "CCSD(T)": 16.3}, "agreement": "They agree on its sign, and span 0.08 eV (0% of ωB97M-V's).", "of_which_eV": {"zero-point": -0.14, "spin–orbit": 0.0}, "dissociation_energy_of_Nb(O)H⁺_into_these_in_ωB97M-V_eV": 8.69}, {"dissociative attachment": "e⁻ + Nb(O)H → NbO⁻ + H", "eV": {"ωB97M-V": 1.62, "PBE0-D3(BJ)": 1.65, "r²SCAN-D4": 1.8, "B2GP-PLYP-D3(BJ)": 1.63, "CCSD(T)": 1.44}, "agreement": "They agree on its sign, and span 0.36 eV (22% of ωB97M-V's).", "of_which_eV": {"zero-point": -0.15, "spin–orbit": 0.0}, "dissociation_energy_of_Nb(O)H⁻_into_these_in_ωB97M-V_eV": 2.7}, {"dissociative attachment": "e⁻ + Nb(O)H → NbO + H⁻", "eV": {"ωB97M-V": 2.02, "PBE0-D3(BJ)": 2.0, "r²SCAN-D4": 1.99, "B2GP-PLYP-D3(BJ)": 2.15, "CCSD(T)": 1.98}, "agreement": "They agree on its sign, and span 0.17 eV (8% of ωB97M-V's).", "of_which_eV": {"zero-point": -0.14, "spin–orbit": 0.0}, "dissociation_energy_of_Nb(O)H⁻_into_these_in_ωB97M-V_eV": 3.09}, {"ion pair": "e⁻ + Nb(O)H → NbO⁺ + H⁻ + e⁻", "eV": {"ωB97M-V": 8.99, "PBE0-D3(BJ)": 9.26, "r²SCAN-D4": 9.46, "B2GP-PLYP-D3(BJ)": 9.26, "CCSD(T)": 9.16}, "agreement": "They agree on its sign, and span 0.47 eV (5% of ωB97M-V's).", "of_which_eV": {"zero-point": -0.14, "spin–orbit": 0.0}}]}], "notes": ["In ωB97M-V the lowest dissociative ionisation here is e⁻ + Nb(O)H → NbO⁺ + H + 2 e⁻, at 9.76 eV. It's the lowest in the other methods too.", "In ωB97M-V the lowest dissociative attachment here is e⁻ + Nb(O)H → NbO⁻ + H, at 1.62 eV. It's the lowest in the other methods too."]}, "structures": [{"species": "Nb(O)H", "spin": "triplet", "⟨S²⟩_in_ωB97M-V": 2.01, "spins_relaxed": ["singlet", "triplet"], "electronic_energies_of_other_low_spins_over_this_one_eV": {"singlet": {"ωB97M-V": 0.3, "PBE0-D3(BJ)": 0.32, "r²SCAN-D4": 0.22, "B2GP-PLYP-D3(BJ)": 0.27, "note": "This is a mixture of spins (⟨S²⟩ is 1.00 in ωB97M-V), so the pure singlet's gap may differ much. It's probably about twice as large."}}, "starts_relaxed": {"by the learned potential": 18, "by DFT": 10}, "in_ωB97X-D3(BJ)": {"parts": [{"part": "Nb", "count": 1, "Hirshfeld_charge_e": 0.59, "Hirshfeld_spin": 2.02}, {"part": "O", "count": 1, "distances_Å": {"Nb–O": 1.673}, "Hirshfeld_charge_e": -0.4, "Hirshfeld_spin": -0.03}, {"part": "H", "count": 1, "distances_Å": {"Nb–H": 1.788}, "Hirshfeld_charge_e": -0.19, "Hirshfeld_spin": 0.01}], "angles_degrees": {"H–Nb–O": [107]}, "zero_point_energy_eV": 0.207, "harmonic_wavenumbers_cm⁻¹": "523 1065 1754", "atoms_Å": "Nb 0.000 0.000 0.000; O -0.572 -0.066 1.571; H 0.712 -1.600 -0.361"}}, {"species": "Nb(O)H⁺", "spin": "doublet", "⟨S²⟩_in_ωB97M-V": 0.76, "spins_relaxed": ["doublet", "quartet"], "starts_relaxed": {"by the learned potential": 24, "by DFT": 9}, "in_ωB97X-D3(BJ)": {"parts": [{"part": "Nb", "count": 1, "Hirshfeld_charge_e": 1.33, "Hirshfeld_spin": 1.03}, {"part": "O", "count": 1, "distances_Å": {"Nb–O": 1.634}, "Hirshfeld_charge_e": -0.23, "Hirshfeld_spin": -0.04}, {"part": "H", "count": 1, "distances_Å": {"Nb–H": 1.723}, "Hirshfeld_charge_e": -0.09, "Hirshfeld_spin": 0.02}], "angles_degrees": {"H–Nb–O": [100]}, "zero_point_energy_eV": 0.23, "harmonic_wavenumbers_cm⁻¹": "605 1152 1956", "atoms_Å": "Nb 0.000 0.000 0.000; O -0.548 -0.054 1.538; H 0.682 -1.576 -0.140"}}, {"species": "Nb(O)H⁻", "spin": "quartet", "⟨S²⟩_in_ωB97M-V": 3.76, "spins_relaxed": ["doublet", "quartet"], "electronic_energies_of_other_low_spins_over_this_one_eV": {"doublet": {"ωB97M-V": 0.07, "PBE0-D3(BJ)": 0.14, "r²SCAN-D4": 0.14, "B2GP-PLYP-D3(BJ)": 0.05, "note": "This is a mixture of spins (⟨S²⟩ is 1.33 in ωB97M-V), so the pure doublet's gap may differ much."}}, "starts_relaxed": {"by the learned potential": 40, "by DFT": 16}, "in_ωB97X-D3(BJ)": {"parts": [{"part": "Nb", "count": 1, "Hirshfeld_charge_e": -0.17, "Hirshfeld_spin": 2.97}, {"part": "O", "count": 1, "distances_Å": {"Nb–O": 1.719}, "Hirshfeld_charge_e": -0.54, "Hirshfeld_spin": -0.02}, {"part": "H", "count": 1, "distances_Å": {"Nb–H": 1.908}, "Hirshfeld_charge_e": -0.29, "Hirshfeld_spin": 0.04}], "angles_degrees": {"H–Nb–O": [119]}, "zero_point_energy_eV": 0.175, "harmonic_wavenumbers_cm⁻¹": "449 951 1418", "atoms_Å": "Nb 0.000 0.000 0.000; O -0.615 0.153 1.598; H 0.810 -1.641 -0.542"}}], "notes_on_the_results": {"doubts": ["ωB97M-V is 0.47 eV from CCSD(T) for e⁻ + Nb(O)H → NbH⁺ + O⁻ + e⁻ (and over 0.35 eV for 1 more threshold), so the main value is unsure.", "CCSD(T) is unsure, since its triples move it by 0.75 eV for e⁻ + Nb(O)H → NbH⁺ + O + 2 e⁻ (and over 0.6 eV for 2 more thresholds).", "The doublet of Nb(O)H⁻ lies too close to its quartet to be sure of its spin.", "The methods disagree on the spin of NbH⁻: the sextet is lower in PBE0-D3(BJ) and r²SCAN-D4, by up to 0.25 eV. The relaxed NbH⁻ is taken as the quartet in every method.", "In the reference determinant of B2GP-PLYP-D3(BJ), NbH⁻ is a mixture of spins (⟨S²⟩ is 4.09, against 3.75 for a pure quartet), which makes B2GP-PLYP-D3(BJ) less sure.", "In the reference determinant of B2GP-PLYP-D3(BJ), NbO⁻ is a mixture of spins (⟨S²⟩ is 2.24, against 2.00 for a pure triplet), which makes B2GP-PLYP-D3(BJ) less sure.", "In ωB97M-V, Nb(O)H⁻ at the neutral's structure is a mixture of spins (⟨S²⟩ is 1.27, against 0.75 for a pure doublet), and no energy is corrected for that."]}, "run_times": ["search over shapes, conformers and spins, with the learned potential OrbMol-v2, 3 runs (2 to 3 atoms): 9 to 15 s each on 4 vCPUs (AMD EPYC).", "ωB97X-D3(BJ) relaxations of a neutral species, with its vibrations, and its single points in four functionals and with spin–orbit coupling, and its ions at that structure, its Hartree–Fock orbitals and its dipole in small fields, in PySCF, 5 runs (1 to 3 atoms): 6 to 256 s each on 4 vCPUs (AMD EPYC, Intel Xeon).", "CCSD(T) in a quadruple-zeta basis, in PySCF, 15 runs (1 to 3 atoms): 4 to 140 s each on 4 vCPUs (AMD EPYC, Intel Xeon).", "search over the ions' shapes, conformers and spins, with the learned potential OrbMol-v2 (3 atoms): 23 s on 4 vCPUs (AMD EPYC).", "ωB97X-D3(BJ) relaxations of a cation, with its vibrations, and its single points in four functionals and with spin–orbit coupling, in PySCF, 5 runs (1 to 3 atoms): 4 to 180 s each on 4 vCPUs (AMD EPYC).", "ωB97X-D3(BJ) relaxations of an anion, with its vibrations, and its single points in four functionals and with spin–orbit coupling, in PySCF, 5 runs (1 to 3 atoms): 4 to 190 s each on 4 vCPUs (AMD EPYC, Intel Xeon)."]}